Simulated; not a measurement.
{"material": "amorphous Hf₆₀La₄₀ oxynitride with 46% N", "nominal_atomic_percent": {"Hf": 24.36, "La": 16.24, "N": 27.33, "O": 32.08}, "how_its_cells_were_made": "The learned potential PET-MAD-S 1.6 cooled 6 melts of about 99 atoms (starting temperature 4400 to 4500 K) at 97 to 99 K/ps, with its pressure corrected to DFT's, to 45% of their starting temperature, and then to 300 K in a few ps. VASP, in r²SCAN+rVV10 without spin, then relaxed each glass's atoms and volume at 0 K. Springs kept the hot anions from pairing. So fast a quench leaves more disorder than a real glass has, and the composition may really crystallise or unmix.", "cells": 6, "density": {"method": "The volume that VASP's r²SCAN+rVV10 gave after the learned potential's quench.", "known_error": "It was 4% from the measured density (root mean square) in 45 oxide glasses and dense films.", "g_per_cm3": 8.09}, "thermal_conductivity": {"method": "Calculated by the harmonic theory of Allen and Feldman, in r²SCAN+rVV10 without spin, by our plane-wave PAW DFT code. That relaxed each cell's atoms again at its volume, to 0.003 eV/Å, and found its force constants by perturbation theory, at 500 eV and Γ. They were interpolated to 4×4×4 wavevectors, with the long-ranged forces of the Born charges. A mode's diffusivity sums its couplings to the others by the heat flux, and we gave that sum's delta function a Gaussian's standard deviation of 0.92 to 0.97 meV, which is four spacings of the lower half of the modes. The modes have Bose–Einstein statistics, and the structure is frozen at every temperature. Anharmonicity, the long free paths of sound waves, any electrons' heat and a film's interfaces are left out.", "known_error": "It usually reads low, and it failed its check on films. For about 55 bulk oxide glasses at room temperature, it gave a median 0.8 of the measured value, and 0.65 to 1.1 for eight in ten. About a quarter of those were measured as diffusivities, which we multiplied by our own heat capacities. For 19 oxide and nitride films the median was 0.8 too, but that range was 0.5 to 1.6, and it predicted the changes between one laboratory's films no better than assuming none. In–Zn and In–Ga–Zn oxides read 0.45 to 0.75, and no oxide of Hf or Zr could be checked. Other temperatures are nearly unchecked, and the cold values can be much lower still, as Si₃N₄'s was at 100 K.", "numerical_tests": "In tests on three to fourteen oxide cells each, other k-points, a higher cutoff or HSE06 moved the value at 300 K by under 2%. Twice the atoms moved Al₂O₃'s by 2%, and SiO₂'s by −1 ± 8%. VASP's force constants, with our own sum, agreed within 3% in two cells.", "cautions": ["Some of these results are doubtful; see the notes after them."], "at_300_k_w_per_m_k": 0.722, "its_standard_error_over_the_cells": 0.008, "by_cell_at_300_k_w_per_m_k": {"1": 0.75, "2": 0.713, "3": 0.733, "4": 0.712, "5": 0.732, "6": 0.692}, "thermal_diffusivity_at_300_k_mm2_per_s": 0.337, "by_temperature_w_per_m_k": {"100 K": 0.402, "150 K": 0.525, "200 K": 0.615, "250 K": 0.678, "300 K": 0.722, "400 K": 0.776, "500 K": 0.806, "600 K": 0.823}, "notes_on_the_results": {"cautions": ["In cells 1 and 4, some interpolated modes away from Γ are imaginary, and are left out."]}}, "minimum_thermal_conductivity": {"method": "Cahill and Pohl's formula, for comparison, with the speeds of sound from Voigt's averages of VASP's r²SCAN+rVV10 elastic constants. For those a learned potential proposed how the ions follow a strain.", "known_error": "For about 75 oxides and nitrides, the value at 300 K was a median 1.0 times the measured one, and 0.7 to 1.6 for eight in ten. Such cells' Young's moduli average about a fifth under the measured ones, so the speeds are probably a tenth low.", "longitudinal_and_transverse_speeds_km_per_s": [4.33, 2.21], "at_300_k_w_per_m_k": 0.73, "at_high_temperature_w_per_m_k": 0.79}, "thermodynamics": {"method": "Our harmonic sums over the same r²SCAN+rVV10 modes of our DFT code, at constant volume.", "known_error": "They weren't checked against measurements. They leave out anharmonicity, expansion, the glass transition and the configurational entropy.", "heat_capacity_j_per_g_k": {"100 K": 0.129, "150 K": 0.18, "200 K": 0.217, "250 K": 0.245, "300 K": 0.265, "400 K": 0.289, "500 K": 0.303, "600 K": 0.311}, "vibrational_entropy_at_300_k_j_per_k_and_mole_of_atoms": 23.7, "zero_point_energy_mev_per_atom": 59.7}, "vibrations": {"method": "Our sums over the same harmonic r²SCAN+rVV10 modes and Allen–Feldman diffusivities of our DFT code, with the cells pooled. A participation ratio is 1 where all atoms share a mode's energy equally.", "known_error": "They weren't checked against measurements. In four cells of various glasses, VASP's wavenumbers agreed within about 5 cm⁻¹ (root mean square). So small a cell describes the lowest band poorly, and overstates a localised mode's participation ratio.", "columns": ["per cent of the modes", "their mean diffusivity in mm²/s", "per cent of the conductivity at 300 K", "their mean participation ratio at Γ", "per cent of the infrared intensity at Γ, by the Born charges of every cell"], "by_wavenumber_per_cm": {"0 to 50": [3.1, 0.684, 7.9, 0.22, 0.3], "50 to 100": [11.2, 0.463, 19.1, 0.28, 1.3], "100 to 150": [13.1, 0.382, 18.2, 0.29, 2.4], "150 to 200": [10.8, 0.315, 12.0, 0.33, 3.3], "200 to 250": [7.7, 0.201, 5.2, 0.31, 5.3], "250 to 300": [6.5, 0.232, 4.8, 0.27, 12.7], "300 to 350": [6.9, 0.304, 6.4, 0.27, 16.3], "350 to 400": [6.5, 0.323, 6.0, 0.27, 14.7], "400 to 450": [5.8, 0.322, 5.0, 0.26, 8.9], "450 to 500": [6.1, 0.294, 4.4, 0.25, 8.7], "500 to 550": [5.7, 0.303, 3.9, 0.26, 8.6], "550 to 600": [4.9, 0.312, 3.1, 0.24, 7.1], "600 to 650": [3.5, 0.298, 1.9, 0.22, 4.8], "650 to 700": [2.5, 0.294, 1.2, 0.19, 2.0], "700 to 750": [2.8, 0.17, 0.7, 0.14, 1.5], "750 to 800": [1.7, 0.078, 0.2, 0.08, 0.9], "800 to 850": [1.1, 0.037, 0.0, 0.04, 0.9], "850 to 900": [0.2, 0.015, 0.0, 0.02, 0.2], "900 to 950": [0.1, 0.034, 0.0, 0.01, 0.3]}}, "dielectric_response": {"method": "Perturbation theory in r²SCAN+rVV10 by our DFT code, on a shifted 2×2×2 mesh, with the ions' part from the harmonic modes at Γ. One soft mode can dominate that part in a cell, so these are medians over every cell.", "known_error": "These weren't themselves checked against measurements. In 356 oxide cells both constants were a median 2% above those of a method in VASP, whose static constant erred by about 25% against measured oxides. That one was 1.6 to 1.8 times too high for five of nine films with much La or Zr, and only 0.4 to 0.6 of the four highest measured constants, those of Nb₂O₅, SrTa₂O₆, LaLuO₃ and a bismuth borate.", "electronic_dielectric_constant": 5.56, "static_dielectric_constant": 25.2, "mean_born_charges_e": {"Hf": 4.44, "La": 4.2, "N": -3.23, "O": -2.72}}, "run_times": ["r²SCAN+rVV10 relaxation, perturbation theory with a field and Allen–Feldman sums in our DFT code, 6 runs (96 to 101 atoms): 830 to 1,324 s each on 16 vCPUs (AMD EPYC)."]}